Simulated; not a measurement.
{"film": "amorphous In–Ga–Zn oxide (In:Ga:Zn = 5:1:6)", "defect": "an oxygen vacancy", "series": "Oxygen vacancies in amorphous In–Ga–Zn oxide (In:Ga:Zn = 5:1:6), from site to site", "method": "Plane-wave PAW DFT in our DFT code, at the one k-point (¼, ¼, ¼) and at the film's own fixed lattice. r²SCAN found the structures, with the middle of a smooth cutoff at 330 eV in the searches and then at 540 eV. HSE06, DD-PBE0 and HISS are single points at those structures, at 510 eV. DD-PBE0 has 1/ε∞ = 0.256 of exact exchange, by the film's calculated ε∞, and HISS is a double range-separated hybrid. An even number of electrons was relaxed without spin, and then tested for a lower magnetic state in r²SCAN, but in the hybrids only at saddles with a narrow gap. \"HSE06, relaxed\" is no single point, but has each structure converged again in HSE06. At each charge DFT relaxed starting structures about the site, and for a full shell that stayed there a learned potential proposed more. The lowest form at the site was taken, which needn't be the lowest in the cell. Where hops were searched, it then settled, step by step, into any lower minimum that it reaches with its electrons kept, either over less than 0.2 eV or, if that minimum is no hop away, by a way no higher than its lowest hop. Values are for the settled form unless they say otherwise. A vacancy lies at that O site of the perfect film which is left over when all O are matched to those by the least movement, so it can move while trapped electrons stay on some of the same metals. An ionised one often settles at another site, and its main level then includes that move. Annealing, which wasn't done, would let an ionised one find lower sites and the glass close up further about it, and so raise its levels. A formation energy has the Fermi level at the conduction edge, counts O from ½O₂ and H from ½H₂ at rest, and has Kumagai and Oba's correction for a charge's images. A level (q/q′) is the Fermi level at which those charges tie. Levels are counted from the same method's conduction edge in the perfect cell, with its atoms at rest, so a negative one is in the gap and a positive one in the band. That edge is at Γ, from a 2×2×2 mesh. Electrons that spread over more than a quarter of the atoms are the band's, and give no value. Atoms' shares and charges, lengths and harmonic wavenumbers are r²SCAN's. A free energy adds the ideal gas and three modes for each atom that comes or goes, and no other change in the film's vibrations or edges. To see whether the glass itself had relaxed, each full shell's form was undone, with any missing O put back in the best of up to 25 holes. A form one hop away wasn't, and may include such a gain. It's the end of one of the lowest few hops, and others may end lower. In, Ga and Zn count as bonded to O within 2.65, 2.35 and 2.5 Å, and to H within 2.45, 2.2 and 2.25. A bond to O is broken or made if it passes that by 0.15 Å on both sides. Coordinates are in Å from the O, the vacant site, the H or the middle of two H.", "film's_making": "The film is modelled by 7 cubic, periodic and stoichiometric cells of 162 atoms, with no surface and no hydrogen of their own. A learned potential cooled each from a melt, at 10 K/ps from 1,900 to 700 K, at no pressure. 1 more of this film's cells was dropped for beginning to crystallise. r²SCAN relaxed the cells to zero pressure, though a cube keeps a shear stress of about 1 GPa, and aged them: it put a vacancy (neutral, and +2) or a proton at each O, or a hydride beside each metal atom, relaxed, undid that and relaxed again, and kept any form that was over 0.04 eV lower with no O–O or metal–metal bond. A wider search can still find lower ones. A sputtered or ALD film isn't made so, and its structure may differ.", "known_errors": "At 34 sites r²SCAN's search was repeated with twice the effort and another seed. Of their 60 forms, 49 kept their energy within 0.05 eV. Seven came out lower, by up to 0.4 eV (about 30% of r²SCAN's gap), and four higher, by up to 0.75. Forms in five compositions were relaxed again in cells eight times as large, in r²SCAN at the lower cutoff and with no new search. Some bare vacancies then gave their electrons to the band, and fell by 0.4 to 1.5 eV (30% of r²SCAN's gap or more), so the small cell can hold forms that a film wouldn't. They were all three neutral ones whose filled level lay within 0.3 eV of the conduction edge, three of 13 from there to 0.7, and seven of nine at +1 within 0.6, but none of 13 deeper forms. With electrons kept at the defect, 39 levels moved by 0.05 eV (root mean square; 4% of that gap), and 81 formation energies by 0.06, but 20 others, in which more than five atoms move over 0.5 Å, by 0.18 (15%). At the same structures, 16 r²SCAN levels differed in VASP by 0.04 eV, and 40 formation energies by 0.07 (root mean squares; 3 and 5% of the gap). From each method's conduction edge, 29 levels lay on average 0.57 eV higher in r²SCAN than in the RPA with G₀W₀'s edge, and 0.40 higher in HSE06 (19 and 14% of G₀W₀'s gap). DD-PBE0's and HISS's differed from the RPA's by 2 and 5% of it (root mean squares), though their gaps are 17% wider. Where the ionised vacancy barely stays at its site, how far it settles depends on the search. ", "lab_check": "We found no measured thermodynamic level or formation energy of this defect in an amorphous film, so those and their trends with composition are unchecked. In crystalline ZnO, each method makes the vacancy deep, with no stable +1 charge, as is observed. Its filled level's depth there was 32% (1.0 eV) less than its absorption peak's energy in HSE06, which misses our bar of 0.8 eV, and 9 to 11% less in DD-PBE0 and HISS. With no bar set, 53 neutral vacancies' filled levels in amorphous InGaZnO₄ were compared with the mean optical depths of states in two sorts of transistor, which were put down to vacancies only by comparison with DFT. On average HSE06's were 17 and 31% too shallow, DD-PBE0's 36 and 13% too deep, and HISS's within 15%. HSE06's gap of amorphous InGaZnO₄ is 21% under measured ones, and DD-PBE0's and HISS's are 8 to 9% over.", "cell": {"atoms": "In30 Ga6 Zn36 O90", "side_Å": 12.75, "film's_density_g/cm³": 6.14}, "site": "cell 6, site 133 (In3), an O that was chosen at random, apart from its cell's others", "that_O_in_the_perfect_film": {"its_metals_(and_how_many_O_each_has)": "In at 2.09 Å (6 O), In at 2.10 Å (6 O), In at 2.23 Å (6 O)", "Bader_charge_e": -1.29, "electron's_potential_energy_over_the_mean_at_O_eV": 0.65, "atoms_within_3.5_Å_xyz": "O 0.00 0.00 0.00; In 2.05 -0.08 0.41; In -0.63 -0.87 -1.81; In -0.33 1.49 1.63; O 1.72 1.36 1.92; O -1.53 -2.57 -0.63; O -2.69 -0.11 -1.46; O 2.61 -0.46 -1.54; O -0.44 -0.11 3.06; O -2.35 1.77 1.02; O 2.19 2.09 -0.98; O -0.96 2.53 -1.89; Zn 0.83 -1.69 2.84; Ga -1.75 -2.78 1.16; In 1.30 1.72 -2.75; O 0.85 -2.37 -2.42; O 2.50 -1.67 1.79"}, "cell's_gap_eV": {"r²SCAN": 1.11, "HSE06": 2.22, "DD-PBE0": 2.97, "HISS": 3.1, "HSE06, relaxed": 2.29}, "calculated_static_permittivity_in_the_correction": 13.6, "charges": [{"charge": "+2", "starting_structures": "28", "has_settled_at_another_O_site": {"its_metals_(and_how_many_O_each_has)": "Zn at 1.99 Å (5 O), In at 2.17 Å (6 O), In at 2.20 Å (6 O), In at 2.20 Å (5 O)", "Bader_charge_e": -1.3, "electron's_potential_energy_over_the_mean_at_O_eV": 0.27}, "from_the_chosen_site_Å": 3.49, "film's_change": {"furthest_move": "O by 3.44 Å", "move_over_0.5_Å": "5 O, 2 Zn and 2 In", "bonds_broken": "4 In–O and 4 Zn–O", "bonds_made": "7 In–O and 2 Zn–O"}, "atoms_within_3.5_Å_xyz": "O 0.62 0.99 1.22; Zn -0.89 -1.43 1.30; In 2.02 -0.39 0.74; In -1.41 1.69 0.79; O 2.10 0.10 -1.28; O -1.22 -2.25 -0.50; O -0.43 2.51 -0.94; In 0.77 1.40 -2.28; O -2.69 0.52 -0.82; O -2.27 -0.12 1.82; O 0.75 -1.69 2.34; O -0.58 -0.07 -3.01; In -2.18 -1.09 -2.03", "formation_energy_eV": {"r²SCAN": 2.23, "HSE06": 2.53, "DD-PBE0": 3.21, "HISS": 3.6, "HSE06, relaxed": 2.6}, "of_which_the_images'_correction_in_r²SCAN_eV": 0.32, "formation_energy_at_the_chosen_site,_before_it_settles_eV": {"r²SCAN": 2.6, "HSE06": 2.79, "DD-PBE0": 3.47, "HISS": 3.9, "HSE06, relaxed": 2.86}}, {"charge": "+1", "starting_structures": "4, of which 4 gave electrons to the conduction band", "no_form": "r²SCAN found none here, and the hybrids weren't tried."}, {"charge": "0", "starting_structures": "28, of which 6 gave electrons to the conduction band", "trapped_electrons": {"of_the_highest_filled_level": "In with 3 O has 22% (and gains 0.69 e), In with 5 O has 14% (and gains 0.44 e)", "closest_of_those_metals": "In–In at 2.96 Å, against 3.57 in the perfect film"}, "film's_change": {"furthest_move": "O by 0.75 Å", "move_over_0.5_Å": "4 O and 1 In", "bonds_broken": "2 In–O and 2 Zn–O", "bonds_made": "2 In–O and 3 Zn–O"}, "atoms_within_3.5_Å_xyz": "In 1.45 -0.35 0.20; In -0.51 -0.92 -1.93; O 1.65 1.31 1.44; In -0.29 1.67 1.91; O -2.56 -0.13 -1.38; O -0.34 -0.17 2.97; O -2.25 1.72 1.11; O 2.60 -0.25 -1.56; O -1.42 -2.65 -0.59; O -1.02 2.51 -1.77; O 2.43 -1.65 1.65; In -3.42 0.10 0.50", "trapped_electrons'_Kohn–Sham_level_eV": {"r²SCAN": -0.66, "HSE06": -1.23, "DD-PBE0": -1.93, "HISS": -1.76, "HSE06, relaxed": -1.36}, "formation_energy_eV": {"r²SCAN": 3.34, "HSE06": 2.97, "DD-PBE0": 2.99, "HISS": 3.24, "HSE06, relaxed": 2.95}}], "level_(+2/0)_from_the_conduction_edge_eV": {"r²SCAN": 0.56, "HSE06": 0.22, "DD-PBE0": -0.11, "HISS": -0.18, "HSE06, relaxed": 0.18}, "stable_charge_at_the_conduction_edge,_before_any_hop": {"r²SCAN": "+2", "HSE06": "+2", "DD-PBE0": "0", "HISS": "0", "HSE06, relaxed": "+2"}, "those_methods_agree_on_it": false, "levels_with_every_charge_at_the_chosen_site_eV": {"(+2/0)": {"r²SCAN": 0.37, "HSE06": 0.09, "DD-PBE0": -0.24, "HISS": -0.33, "HSE06, relaxed": 0.05}}, "repeats": [{"method": "Exact exchange with RPA correlation in our DFT code, on r²SCAN's orbitals, with a screening cutoff of 200 eV and at the same k-point and structures. The program warns of so coarse a mesh, but in one InGaZnO₄ cell a 2×2×2 one moved a level and two barriers by under 0.01 eV (about 1% of a barrier). The gap and the edge are G₀W₀'s, on r²SCAN, with a 2×2×2 mesh and a screening cutoff of 100 eV, and the images' correction is r²SCAN's.", "cell's_gap_eV": 2.62, "level_(+2/0)_from_the_conduction_edge_eV": -0.14}], "notes": ["At charge +2, it settled further once its search was pooled with another in this cell.", "At charge +2, the film doesn't go back once the defect is undone, but in r²SCAN stays 0.18 eV over where it began.", "At charge 0, r²SCAN's search found a way under 0.2 eV high on which it gives electrons to the conduction band.", "At charge 0, the film doesn't go back once the defect is undone, but in r²SCAN stays 0.07 eV over where it began."], "note_on_the_runs": "A run of rough relaxations has up to four, with the time of all and the steps of the longest.", "run_times": ["rough r²SCAN relaxations of a search, in our DFT code, 28 runs (161 to 162 atoms): 48 to 688 s each on 8 vCPUs (AMD EPYC).", "relaxations with a learned potential, and not DFT, 2 runs (161 atoms): 7 to 10 s each on one shared H100.", "rough r²SCAN relaxations of a search, in our DFT code, 8 runs (161 to 162 atoms): 163 to 1,111 s each on 4 vCPUs (AMD EPYC, AMD EPYC 9755, Intel Xeon).", "r²SCAN relaxation and single point, in our DFT code, 6 runs (161 to 162 atoms): 205 to 253 s each on 8 vCPUs (AMD EPYC, AMD EPYC 9755).", "single points in HSE06, DD-PBE0, HISS, with the search for lower states, in our DFT code (161 atoms): 43 s on one H100.", "HSE06 relaxation and single point, in our DFT code (161 atoms): 28 s on one H100.", "single points in HSE06, DD-PBE0, HISS, with the search for lower states, in our DFT code, 3 runs (161 to 162 atoms): 37 to 60 s each on one H200.", "HSE06 relaxation and single point, in our DFT code, 3 runs (161 to 162 atoms): 19 to 27 s each on one H200.", "the molecule O₂ in each method, in our DFT code (2 atoms): 66 s on one H200.", "r²SCAN force constants by finite differences, in our DFT code (162 atoms): 259 s on 8 vCPUs (AMD EPYC).", "single point with r²SCAN, then GW, in our DFT code (162 atoms): 40 s on one H200.", "single point with r²SCAN, then the RPA, in our DFT code (161 atoms): 90 s on one H100.", "single point with r²SCAN, then the RPA, in our DFT code (161 atoms): 80 s on one H200.", "single points in r²SCAN, HSE06, DD-PBE0, HISS, with the search for lower states, in our DFT code (162 atoms): 116 s on one H200.", "single points in HSE06, with the search for lower states, in our DFT code (162 atoms): 39 s on one H200."]}